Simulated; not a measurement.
{"reaction": "ReBr → Re + Br", "what": "Loss of Br from rhenium monobromide as a radical, in the gas", "about": "Each species is calculated as one uncharged molecule in vacuum, in its lowest form found, whatever its form in a real solid, liquid or vapour. Molecules are chosen to fill series, and some have never been made.", "series": ["Loss of Br from MBr as a radical, in the gas", "Loss of X from ReX as a radical, in the gas", "Loss of Br from ReBrₙ as a radical, in the gas"], "method": {"program": "The DFT code, in Gaussian basis sets, with all electrons and scalar relativity (X2C).", "structures": "Shapes, conformers and spins were searched with the learned potential OrbMol-v2. The lowest few of each spin were then relaxed in PBE0-D3(BJ), which also gave the harmonic vibrations. That used x2c-TZVPPall on C and H, and the energies' basis on other atoms.", "energies": "Single points on those structures, each with a search for lower electronic states, in x2c-TZVPPall (quadruple zeta from K on) with added diffuse functions, and with no counterpoise correction. Open shells are unrestricted, and so is a singlet where that lowers it. Each species has the spin that is lowest in ωB97M-V, which is the main method. ωB97M(2) is a double hybrid. Its second-order term can fail badly for a partly filled d shell, above all in the first row.", "CCSD(T)": "On restricted Hartree–Fock orbitals, in x2c-TZVPPall, plus MP2's change on going to x2c-QZVPPall with added diffuse functions. Hf to Hg instead have cc-pwCVTZ-PP and cc-pwCVQZ-PP, with core potentials. The valence is correlated, with any shells just under it, and the rest is frozen. It isn't extrapolated to a complete basis.", "thermal_terms": "An ideal gas at 1 bar, of rigid rotors with PBE0-D3(BJ)'s unscaled harmonic vibrations. The entropy of modes under about 100 cm⁻¹ is damped by Grimme's formula. Only one conformer counts, so entropies and free energies of floppy molecules are rough. All the methods share these terms, and the spin–orbit shift.", "charges_and_bond_orders": "Intrinsic charges and spin populations come from the DFT code's own form of intrinsic atomic orbitals, and bond orders are Wiberg–Mayer indices in similar orbitals.", "spin_orbit_coupling": "Its shift is that of self-consistent two-component PBE0, in a triple-zeta basis with spin–orbit core potentials on heavy atoms. A light degenerate radical has its first-order lowering instead, and a free F, Cl or Br atom has its hydride's shift plus that lowering (an atom's from the DFT code's built-in PBE atom)."}, "check_against_measurements": "On 30 measured transition metals' bond enthalpies (nearly all to F, Cl or methyl, and none of them to Zr or Hf), ωB97M-V is off by a mean of 18 kJ/mol (4.8%), and passes the marks that were set beforehand. Its changes between like molecules are 23% off, and 47 of the 49 clear ones have the right sign. The other methods' mean errors are PBE0-D3(BJ) 3.7%, r²SCAN-D4 6.2%, ωB97M(2) 5.3%, CCSD(T) 3.8% on 25. CCSD(T)'s leaves out 1 case with a free Cu atom or opposed spins, withheld by a rule made after this check showed that such values can be far off.", "check_of_the_search": "Of 139 random reactions that were searched again, with 2.5 times the effort and other random starts, 0 of 263 species and 2 of 32 saddles came out over 4 kJ/mol lower. The largest fall in a barrier was 41 kJ/mol (13%). The reaction enthalpies moved by a mean of 0.1 kJ/mol (0.04%). That leaves out 1 whose repeat hadn't ended.", "doubts": ["Some of these results are doubtful; see the notes after them."], "products_less_reactants": {"enthalpy_at_298_K_kJ_per_mol": {"ωB97M-V": 232.9, "PBE0-D3(BJ)": 255.1, "r²SCAN-D4": 268.2, "ωB97M(2)": 248.1, "CCSD(T)": 229.6}, "agreement": "The 5 values agree on its sign. They span 39 kJ/mol, or 17% of ωB97M-V's.", "its_parts_kJ_per_mol": {"ωB97M-V electronic energy": 242.7, "spin–orbit shift": -10.7, "PBE0-D3(BJ) zero-point energy": -1.7, "heating to 298 K": 2.6}, "PBE0-D3(BJ)_entropy_at_298_K_J_per_mol_K": 89, "ωB97M-V_Gibbs_energy_at_1_bar_kJ_per_mol": {"298 K": 206, "500 K": 188, "700 K": 170}, "D3(BJ)_dispersion's_part_of_PBE0's_value_kJ_per_mol": 3.9}, "the_broken_bond_in_PBE0-D3(BJ)": {"ligand": "Br", "distances_Å": {"Re–Br": 2.319}, "bond_order": 1.17, "relaxed_force_constant_N_per_m": 265, "ligand's_intrinsic_charge_e": -0.25, "ligand's_Bader_charge_e": -0.39, "electronic_energy_to_part_the_unrelaxed_fragments_kJ_per_mol": 262, "their_relaxation_afterwards_kJ_per_mol": {"the rest": 0, "the ligand": 0}}, "ceilings_on_the_rate": {"method": "A rough ceiling, as no path was searched: the equilibrium constant, times the rate at which the two products would rejoin if every collision of hard spheres 5 Å across did so, and at most kT/h. A barrier to rejoining, a change of spin or the need to line up makes the real rate lower, perhaps by powers of ten. It's the forward rate alone, in the high-pressure limit, so a small molecule at a reactor's pressure can be far slower, and a surface far faster. The rates aren't checked against measurements, and an error of 10 kJ/mol changes one 8-fold at 300 °C. The methods share their entropies, whose error can be tenfold too, and isn't in the spread.", "200 °C": {"log10_of_the_rate_per_s": {"ωB97M-V": -11.3, "PBE0-D3(BJ)": -13.8, "r²SCAN-D4": -15.2, "ωB97M(2)": -13.0, "CCSD(T)": -11.0}, "spread_across_methods_in_powers_of_ten": 4.3, "in_ωB97M-V": {"set_by": "the products' parting", "ΔH_kJ_per_mol": 234, "log10_of_the_prefactor_of_exp(−ΔH/RT)_per_s": 14.5}}, "300 °C": {"log10_of_the_rate_per_s": {"ωB97M-V": -6.9, "PBE0-D3(BJ)": -8.9, "r²SCAN-D4": -10.1, "ωB97M(2)": -8.2, "CCSD(T)": -6.6}, "spread_across_methods_in_powers_of_ten": 3.5, "in_ωB97M-V": {"set_by": "the products' parting", "ΔH_kJ_per_mol": 234, "log10_of_the_prefactor_of_exp(−ΔH/RT)_per_s": 14.5}}, "400 °C": {"log10_of_the_rate_per_s": {"ωB97M-V": -3.7, "PBE0-D3(BJ)": -5.4, "r²SCAN-D4": -6.5, "ωB97M(2)": -4.9, "CCSD(T)": -3.5}, "spread_across_methods_in_powers_of_ten": 3.0, "in_ωB97M-V": {"set_by": "the products' parting", "ΔH_kJ_per_mol": 235, "log10_of_the_prefactor_of_exp(−ΔH/RT)_per_s": 14.5}}}, "species": [{"species": "ReBr", "name": "rhenium monobromide", "formula": "BrRe", "spin": "quintet", "⟨S²⟩_in_ωB97M-V": 6.094, "spins_tried": ["singlet", "triplet", "quintet", "septet"], "electronic_energies_of_other_low_spins_over_this_one_kJ_per_mol": {"septet": {"ωB97M-V": 4.1, "PBE0-D3(BJ)": -28.2, "r²SCAN-D4": -39.7, "ωB97M(2)": -15.2}}, "starts_relaxed": {"by the learned potential": 44, "by DFT, until clearly higher": 4}, "in_PBE0-D3(BJ)": {"bonds_to_the_centre": [{"ligand": "Br", "count": 1, "distances_Å": {"Re–Br": 2.319}, "bond_order": 1.17, "relaxed_force_constant_N_per_m": 265, "ligand's_intrinsic_charge_e": -0.25}], "centre's_charge_e": {"intrinsic": 0.25, "Bader": 0.39}, "centre's_intrinsic_spin_population": 3.9, "dipole_moment_D": 2.31, "highest_filled_level_eV": -5.41, "orbital_gap_eV": 2.05, "zero_point_energy_kJ_per_mol": 1.7, "entropy_at_298_K_J_per_mol_K": 275, "strongest_harmonic_infrared_bands_[cm⁻¹,km/mol]": [[284, 8]], "atoms_Å": "Re 0.000 0.000 0.000; Br -1.394 -1.839 -0.238"}}, {"species": "Re", "name": "rhenium atom", "formula": "Re", "spin": "sextet", "⟨S²⟩_in_ωB97M-V": 8.764, "spins_tried": ["doublet", "quartet", "sextet"], "in_PBE0-D3(BJ)": {"centre's_intrinsic_spin_population": 5.0, "dipole_moment_D": 0.0, "highest_filled_level_eV": -5.36, "orbital_gap_eV": 3.55, "zero_point_energy_kJ_per_mol": 0.0, "entropy_at_298_K_J_per_mol_K": 189, "atoms_Å": "Re 0.000 0.000 0.000"}}, {"species": "Br", "name": "bromine atom", "formula": "Br", "smiles": "[Br]", "spin": "doublet", "⟨S²⟩_in_ωB97M-V": 0.752}], "notes_on_the_results": {"doubts": ["The methods disagree on the spin of ReBr: the septet is lower in PBE0-D3(BJ) and r²SCAN-D4 and ωB97M(2). Every value is for the quintet.", "The DFT code warned of ReBr in r²SCAN-D4 (unstable start), so that method's value is less sure."]}, "run_times": ["search over shapes, conformers and spins, with the learned potential OrbMol-v2 (2 atoms): 19 s on 4 vCPUs (AMD EPYC).", "PBE0-D3(BJ) relaxations and vibrations, in the DFT code, 3 runs (1 to 2 atoms): 7 to 647 s each on 4 vCPUs (AMD EPYC, Intel Xeon).", "single points in four functionals, with PBE0's charges and bond orders, in the DFT code, 4 runs (1 to 2 atoms): 12 to 146 s each on 4 vCPUs (AMD EPYC, Intel Xeon).", "PBE0 single points without and with spin–orbit coupling, in the DFT code, 3 runs (1 to 2 atoms): 3 to 55 s each on 4 vCPUs (AMD EPYC).", "CCSD(T) in a triple-zeta basis, and MP2 in a quadruple-zeta one, in the DFT code (2 atoms): 73 s on 8 vCPUs (AMD EPYC).", "CCSD(T) in a triple-zeta basis, and MP2 in a quadruple-zeta one, in the DFT code, 2 runs (1 atoms): 4 to 14 s each on 4 vCPUs (AMD EPYC).", "PBE0-D3(BJ) single points of the two unrelaxed fragments, in the DFT code (1 atoms): 10 s on 4 vCPUs (AMD EPYC)."]}